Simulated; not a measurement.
{"formula": "SrAuZn2Al", "space_group": "Imm2", "property": "Bader charges", "method": {"name": "r²SCAN, with Bader's analysis of the density", "program": "our DFT code", "known_error": "In our tests on over 100 crystals, our DFT code's and VASP's mean charges of an element differed by 0.01 e in the median, and by about 0.3 e at most, in perchlorates, where our DFT code's match a calculation with all the electrons."}, "notes": ["Sites are numbered by element in the order of the structure's list, and are given only where an element's atoms differ by 0.05 e or more.", "A Bader charge is not an oxidation state: in a salt it's usually smaller, and in an alloy it also counts how the atoms share the space.", "Our own script averages the atoms' charges, and gives any maximum of the density on a bond between two like atoms of a non-metal or metalloid to those atoms.", "Electrons between the atoms, as in an electride, count as an atom's unless the density has a maximum there.", "The values leave out spin–orbit coupling."], "structure": {"cell": {"a": 4.308, "b": 4.355, "c": 11.076}, "sites": [["Sr", "2a", 0, 0, 0], ["Au", "2a", 0, 0, 0.3805], ["Zn", "2a", 0, 0, 0.6193], ["Zn", "2b", 0, 0.5, 0.244], ["Al", "2b", 0, 0.5, 0.7503]], "relaxed_in": "r²SCAN", "starting_structure": "a calculated one from the Alexandria database"}, "values": {"mean_charges_e": {"Sr": 1.4, "Au": -1.75, "Zn": -0.35, "Al": 1.05}, "charges_of_unlike_sites_e": {"Zn1": -0.69, "Zn2": -0.01}, "mean_basin_volumes_Å3": {"Sr": 18.9, "Au": 31.6, "Zn": 19.8, "Al": 13.8}}, "ground_state": {"method": "r²SCAN", "program": "our DFT code", "energy_above_hull_meV_per_atom": 31, "magnetic_order": "none"}, "run_times": {"this_property": ["Our DFT code, r²SCAN single point with Bader charges (5 atoms, 864 k-points): 35 s on 4 vCPUs (AMD EPYC)."]}}